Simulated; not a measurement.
{"formula": "AgAuIn2O4", "space_group": "P-6m2", "property": "point defect", "of": {"defect": "Ag on In's site"}, "method": {"name": "HSE06 supercell at one k-point, with the atoms held where r²SCAN left them after a search in PBEsol, and corrected for its size", "program": "VASP 6.6.1, with our DFT code for the band gap and the permittivities, and pydefect 0.10.1 for the correction", "known_error": "This sort of defect wasn't checked systematically, but donors' levels deeper than 0.1 eV were 0.3 eV from measured ones on average, and anion vacancies' 0.5 eV; those tests had no host whose gap r²SCAN closes."}, "notes": ["Charges from 0 to −4 were calculated, in a supercell of 72 atoms whose images lie 9.9 Å apart. There, at one mean-value k-point, away from Γ, VASP relaxed 16 defect structures with PBEsol, and then, with r²SCAN, the best at each charge that the defect held. A relaxation stops, often at its first step in the second functional, once it is predicted to gain under 4 meV more in the first or 8 meV in the second, and that gain is counted. One that runs out of steps may have up to 50 meV left. The size correction (after Kumagai and Oba) uses a static permittivity of 7.4 to 8.8 by axis, from our DFT code's perturbation theory with r²SCAN. That functional gives this crystal next to no gap, so the permittivity is a rough one, from a coarse k-mesh that avoids the points of high symmetry, and with the response to a field in HSE06.", "VASP then ran HSE06 on two of the defect's structures and on the perfect cell, with the atoms held. Those are the states that were stable in r²SCAN or might become so, with any other spin that lay lowest in PBEsol but that neither of the two could hold, and the hybrid hasn't tested any other charge. The valence-band top is the perfect cell's highest level, moved by r²SCAN's step from its k-point to the true top, and the gap of 0.7 eV is HSE06's by our DFT code. Spin–orbit coupling is left out, and may narrow that gap by up to a few tenths of an eV.", "Each charge's spin was chosen at a k-point that splits degenerate levels, and in PBEsol unless another came close there, so a higher one may be the true one. Only the nearest neighbours are listed, so longer bonds may be left out.", "The remaining notes are on the crystal's structure and ground state.", "r²SCAN puts Cu's and Ag's filled d levels too high, so such a compound's gap is typically 0.8 to 1.5 eV too narrow, and can close."], "caution": "Some of these results are doubtful; see the notes after them.", "structure": {"cell": {"a": 3.301, "c": 12.506}, "sites": [["Ag", "1a", 0, 0, 0], ["Au", "1d", "1/3", "2/3", 0.5], ["In", "2i", "2/3", "1/3", 0.2519], ["O", "2g", 0, 0, 0.1667], ["O", "2h", "1/3", "2/3", 0.336]], "relaxed_in": "r²SCAN", "starting_structure": "a calculated one from the Open Quantum Materials Database"}, "values": {"host_band_gap_eV": 0.73, "stable_charges": [0, -1], "further_charges_may_be_stable": true, "transition_levels": [{"charges": "0/-1", "above_valence_band_eV": null, "below_conduction_band_eV": null}]}, "ground_state": {"method": "r²SCAN", "program": "our DFT code", "energy_above_hull_meV_per_atom": 19, "magnetic_order": "none"}, "notes_on_the_results": {"notes": ["A carrier is widely spread in the hybrid. In so small a cell its exchange with itself and the size correction then make its level too deep, so that isn't settled. In our tests such acceptors came out 0.15 to 0.35 eV deeper than measured.", "As the Fermi level rises through the gap, the defect's charge goes from 0 to −1. (0/−1) isn't settled, and came out 0.11 eV above the valence-band top and 0.62 eV below the conduction-band bottom. No positive state was found to be stable in the gap.", "Counting from the valence-band top, the study from r²SCAN's energies, in the same gap, has (0/−1) at 0.54 eV.", "At a charge of −1, with one unpaired electron and 46% of the atoms' spin on one Ag, it has 6 O at 2.21 to 2.44 Å, where In had 6 O at 2.18 Å. At a charge of 0, with two unpaired electrons, it has 6 O at 2.24 Å, where In had 6 O at 2.18 Å.", "At a charge of 0 a carrier has a wide orbital, which in so small a cell gains up to 0.12 eV too much by exchange with itself, so it may be bound that much less.", "Where Ag has a partly filled d or f shell, its levels are less sure, since its structures and spins come from semilocal functionals, and a hybrid too can misplace such a shell. No run was made at a positive charge, since the search stops where PBEsol shows no level of the defect's own for more holes, so such a state isn't ruled out.", "The closed shell at a charge of −2 didn't come out stable, but may be, since in r²SCAN the size correction and the valence-band top's move to HSE06's come to over two thirds of its level's height.", "In r²SCAN the crystal's bands meet or nearly do, so its step to the valence-band top is rough.", "The remaining notes are on the crystal's structure and ground state.", "Spin–orbit coupling takes the ground state's density of states at the Fermi level from 0.02 to 0.11 per eV per atom."]}, "run_times": {"this_property": ["Our DFT code, r²SCAN single point (8 atoms, 98 k-points): 6 s on 4 vCPUs (AMD EPYC).", "Our DFT code, HSE06 single point with band energies (8 atoms, 192 k-points, bands at 4 k-points): 58 s on 16 vCPUs (AMD EPYC).", "Our DFT code, HSE06 single point (8 atoms, 192 k-points): 23 s on 16 vCPUs (AMD EPYC).", "Our DFT code, r²SCAN single point with band energies (8 atoms, 243 k-points, bands at 4 k-points): 11 s on 4 vCPUs (AMD EPYC).", "Our DFT code, r²SCAN DFPT permittivity and Born charges with their ground state (8 atoms, 98 k-points): 4.7 min on 4 vCPUs (AMD EPYC).", "Our DFT code, HSE06 DFPT permittivity and Born charges with their ground state (8 atoms, 98 k-points): 16 min on 16 vCPUs (AMD EPYC).", "Our DFT code, r²SCAN DFPT Γ-point phonons with their ground state (8 atoms, 98 k-points): 22 min on 4 vCPUs (AMD EPYC).", "pydefect, finite-size charge corrections, 16 runs: 2 to 4 s each on 4 vCPUs (AMD EPYC), summing to 48 s.", "Its runs, timed or not, include those on the perfect crystal, and the semilocal search for the defect's structures."]}}